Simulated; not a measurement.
{"formula": "CsCuBr3", "space_group": "C222_1", "property": "relaxed structure and formation energy", "method": {"name": "r²SCAN+rVV10", "program": "dft"}, "notes": ["A learned potential took the relaxation's first steps, and DFT finished it. No distortion of lower symmetry was looked for, except any that an order of spins or orbitals brings, so the crystal may be unstable against one.", "The hull is built from a list of measured and predicted phases of these elements, in the same method. Most of those were relaxed by a learned potential and then loosely by DFT, which in a few left the potential's cell as it was.", "In our tests the cohesive energies of 22 transition metals missed by 0.4 eV per atom on average, and a compound carries its elements' errors in proportion.", "A label such as Cs1 counts that element's sites, in the structure's order.", "The formation energy is relative to bcc Cs, fcc Cu and solid Br₂.", "Its gap is called direct or indirect in the zone of the magnetic cell, which is twice as large as the crystal's primitive cell and folds its bands.", "Without a U, the gap in r²SCAN+rVV10 of a compound with moments on an open d shell can be several times too narrow.", "r²SCAN+rVV10 can choose the wrong magnetic order, or give one to a crystal that really has none."], "structure": {"cell": {"a": 7.548, "b": 12.675, "c": 12.459}, "sites": [["Cs", "4a", 0.0191, 0, 0], ["Cs", "4b", 0, 0.6756, 0.25], ["Cu", "8c", 0.0107, 0.3431, 0.1227], ["Br", "4a", 0.5114, 0, 0], ["Br", "4b", 0, 0.1902, 0.25], ["Br", "8c", 0.2079, 0.2613, 0.4884], ["Br", "8c", 0.2445, 0.4245, 0.2265]], "relaxed_in": "r²SCAN+rVV10", "before_relaxation": {"source": "a calculated one from the Materials Project", "space_group": "C222_1", "cell": {"a": 7.698, "b": 12.804, "c": 12.73}, "sites": [["Cs", "4a", 0.0171, 0, 0], ["Cs", "4b", 0, 0.68, 0.25], ["Cu", "8c", 0.0087, 0.3474, 0.1225], ["Br", "4a", 0.5085, 0, 0], ["Br", "4b", 0, 0.1968, 0.25], ["Br", "8c", 0.2019, 0.2664, 0.4856], ["Br", "8c", 0.2404, 0.4278, 0.2188]]}}, "values": {"formation_energy_eV_per_atom": -1.114, "energy_above_hull_meV_per_atom": 0, "cohesive_energy_eV_per_atom": 2.99, "band_gap_eV": 0.58, "gap_is_direct": false, "least_direct_gap_eV": 0.62, "density_g_per_cm3": 4.86, "volume_Å3_per_atom": 29.8, "magnetic_order": "antiferromagnetic", "kind_of_order_is_decided_in_this_method": true, "net_moment_μB_per_formula_unit": 0.0, "dimensions_of_bonding": 3, "is_polar": false, "nearest_neighbours_Å": {"Cu–Br": 2.39, "Cs–Br": 3.63}, "neighbours": {"Cs1 and Cs2": "12 Br at 3.63 to 3.96 Å", "Cu": "6 Br (4 at 2.39 to 2.51 and 2 at 2.88 to 3.01 Å) [CuBr₆ octahedron, uneven bonds, angles 81 to 97°]", "Br1": "2 Cu at 2.51 Å (180° apart) and 4 Cs (1 at 3.72 and 3 at 3.83 Å)", "Br2": "2 Cu at 2.51 Å (79° apart) and 4 Cs (2 at 3.78 and 2 at 3.94 Å)", "Br3": "2 Cu at 2.39 and 3.01 Å (178° apart) and 4 Cs at 3.66 to 3.86 Å", "Br4": "2 Cu at 2.42 and 2.88 Å (73° apart) and 4 Cs at 3.63 to 3.96 Å"}, "shortest_distances_of_other_pairs_Å": {"Cu–Cu": 3.18}, "lowest_mixture_of_other_formulas": [{"formula": "Cs2CuBr4", "space_group": "Pnma", "share_of_atoms": 0.7, "formation_energy_eV_per_atom": -1.375, "structure_is_from": "the Materials Project"}, {"formula": "CuBr2", "space_group": "C2/m", "share_of_atoms": 0.3, "formation_energy_eV_per_atom": -0.422, "structure_is_from": "the Materials Project"}], "energy_above_that_mixture_meV_per_atom": -25}, "measured": ["Measured at an unlisted temperature: a = 7.666 Å, b = 12.776 Å and c = 12.653 Å (Li and Stucky, Inorganic Chemistry 12, 441, 1973; COD 4343671). The relaxed volume is 3.8% smaller. In the measured cell, the relaxed fractional coordinates put the farthest atom 0.45 Å from its measured place.", "Measured: band gap 1.8 eV (orthorhombic, face-sharing octahedral dimers, powder, 300 K, diffuse reflectance UV-Vis).", "Measured: volume 30.98 Å³/atom (diffraction)."], "notes_on_the_results": {"notes": ["Through its 6 Br, Cu shares a face with 1 Cu, and corners with 3 Cu (Cu–Br–Cu 178 to 180°). That count leaves out Cs.", "Another structure of this formula, one built by analogy with a form of CsAuBr₃, in space group I4/mmm, lies 3 meV per atom below the crystal, which counts as a tie, and has nearly the same volume.", "The relaxed crystal is itself among the listed phases, one from the Materials Project, and the Materials Project or the COD lists a sample in its space group."], "on_the_method": {"known_error": "On compounds with a large volume per atom in our tests, it missed measured formation enthalpies by 0.06 eV per atom and volumes by 1.7% on average. Its competing phases and elements may have used any of our builds. Put on one zero, their energies agreed within 0.13 meV per atom in nine of ten, but about one magnetic run in fifty ended in another state."}}, "run_times": {"relaxation_and_ground_state": ["The learned potential PET-MAD, first guess at the structure, which DFT may not use (20 atoms): 19 s on 4 vCPUs (AMD EPYC).", "r²SCAN+rVV10 single point, 4 runs (20 atoms): from 21 s (24 k-points, light settings) to 59 s (18 k-points, spin-polarised) on 4 vCPUs (AMD EPYC), summing to 3.1 min.", "r²SCAN+rVV10 single point, 12 runs: from 12 s (20 atoms, 24 k-points, spin-polarised, light settings) to 50 s (40 atoms, 45 k-points, spin-polarised) on 16 vCPUs (AMD EPYC), summing to 4.6 min.", "r²SCAN+rVV10 relaxation, 5 runs: from 13 s (20 atoms, 32 k-points, 5 steps) to 52 s (20 atoms, 75 k-points, spin-polarised, 5 steps) on 16 vCPUs (AMD EPYC), summing to 2.9 min.", "r²SCAN+rVV10 single point (20 atoms, 24 k-points, spin-polarised, light settings): 1.7 min on 16 vCPUs (AMD EPYC).", "r²SCAN+rVV10 single point with band energies, 2 runs (40 atoms, 45 k-points, spin-polarised): 85 s (bands at 25 k-points) and 3.0 min (bands at 55 k-points) on 16 vCPUs (AMD EPYC).", "Together these used 3.8 vCPU-hours."]}}